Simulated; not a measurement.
{"formula": "CaRh2Al10", "space_group": "Cmcm", "property": "optical response and colour of a metal", "method": {"name": "r²SCAN", "program": "dft", "known_error": "In our tests on 21 metals, its reflectance near 633 nm missed the measured one by 4 percentage points in the median, but by 19 to 28 in copper, TiN and AuAl₂, and in an earlier test by 38 in VN."}, "notes": ["The spectrum is that of independent particles, without local fields or spin–orbit coupling. The free electrons' damping isn't calculated, but taken as 0.1 eV. The transitions between bands are smeared by 0.1 eV, and their lifetimes, which would smooth peaks and dips, are left out.", "A reflectance is a flat surface's at normal incidence, and the colour is that of its mirror reflection in daylight. They and ε are means over polarisations. The film is free-standing and has that mean ε, and the sunlight is AM1.5G. The sphere is far smaller than the wavelength, and a value for a range is a mean over photon energy.", "The lowest plasmon is taken as the first energy at which ε₁ rises through zero with an ε₂ under 2, or under 5 if that zero is sharp. The strongest peak of energy loss can lie far higher. Over 8 eV ε₁ often grazes zero, so the plasmon can be many eV wide, and another zero could have counted. Its energy hasn't been tested against measurement."], "values": {"unscreened_plasma_energy_of_free_electrons_eV": 2.88, "least_unscreened_plasma_energy_over_polarisations_eV": 2.63, "polarisation_of_plasmon_and_onset": "along a", "lowest_plasmon_eV": 16.63, "interband_onset_eV": null, "reflectance_percent": {"450 nm": 63, "550 nm": 63, "633 nm": 63, "650 nm": 62}, "permittivity_at_633_nm": {"ε1": 2.4, "ε2": 38}, "interband_ε2": {"0.5 eV": 52, "0.75 eV": 45, "1 eV": 41, "1.25 eV": 39, "1.5 eV": 36, "2 eV": 38, "3 eV": 19, "5 eV": 8.1}, "colour_CIELAB": {"L*": 84, "a*": -1, "b*": 0, "C*": 1}, "sunlight_absorbed_by_an_opaque_piece_percent": 38, "daylight_through_a_10_nm_film_percent": 12, "width_of_hyperbolic_range_eV": 0.0, "absorption_of_a_small_sphere_in_water_um2_per_um3": {"400 to 700 nm": 9.8, "700 to 1350 nm": 3.2}, "mean_interband_ε2_from_800_to_2500_nm": 41}, "structure": {"cell": {"a": 9.042, "b": 10.267, "c": 9.065}, "sites": [["Ca", "4c", 0, 0.1251, 0.25], ["Rh", "8d", 0.25, 0.25, 0], ["Al", "8e", 0.225, 0, 0], ["Al", "8f", 0, 0.1585, 0.6009], ["Al", "8f", 0, 0.3792, 0.0538], ["Al", "8g", 0.1476, 0.6268, 0.25], ["Al", "8g", 0.2267, 0.3653, 0.25]], "relaxed_in": "r²SCAN", "starting_structure": "a calculated one from the Alexandria database"}, "ground_state": {"method": "r²SCAN", "program": "dft", "energy_above_hull_meV_per_atom": 0, "magnetic_order": "none"}, "notes_on_the_results": {"notes": ["The free electrons' plasma energy is 2.88 eV (3.0 along a, 2.6 along b and 3.0 along c). The plasmon is given for light polarised along a, where the crystal conducts best. That polarisation's ε₁ first rises through zero at 0.42 eV, but with an ε₂ of 64 that is too damped to count as a plasmon. The lowest zero that is sharp, or has little loss, is the plasmon at 16.63 eV.", "For light polarised along a, the ε₂ of the transitions between bands is already over 1 at 0.3 eV, the lowest energy that is looked at, so no onset is given. A clear window, in which it stays under 1 just above the plasmon, is looked for only where the plasmon lies under 5 eV.", "At 633 nm, by axis, ε is 6.7 + 38i along a, −0.88 + 34i along b and 1.5 + 43i along c. Depending on the polarisation, it reflects 61% along a, 62% along b and 65% along c, a contrast of 4 points.", "The absorption of a small sphere of it in water has no strong, clear peak between 0.5 and 5 eV, but rises to 63 μm² per μm³ by 5 eV. The sphere's plasmon needs ε₁ near −3.5 and a small ε₂.", "From 0.42 eV to 0.60 eV, ε₁ is negative for one polarisation and positive for another, and that is the widest of several such stretches. But to count as hyperbolic it has to be larger in size than ε₂ in both, and no such range is 0.05 eV wide. Within that stretch it comes nearest at 0.49 eV, where ε is 10 + 56i along a, −0.68 + 56i along b and −11 + 66i along c."]}, "run_times": {"this_property": ["r²SCAN single point with independent-particle optics (26 atoms, 150 k-points, 75-point k-mesh for the optics, 232 bands, k·p interpolation between the k-points): 58 s on 16 vCPUs (AMD EPYC)."]}}